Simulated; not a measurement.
{"material": "monolayer MoSSe (S side down) on MoSi₂(110)", "family": "contacts to monolayer semiconductors", "design": {"channel": "S-down-MoSSe", "contact": "MoSi2", "face": null}, "system": "monolayer MoSSe (S side down) on MoSi₂(110)", "channel": "MoSSe (S side down)", "contact": "MoSi₂", "contact_structure": "C11b", "contact_face": "(110)", "method": "One unstrained sheet on a slab of the contact, relaxed in r²SCAN+rVV10 by our DFT code, with 0.1 eV of Gaussian smearing, from a structure that the learned potential PET-MAD had chosen and relaxed. The free sheet's HSE06 band edges, with spin–orbit shifts from r²SCAN in VASP, are placed by the electrostatic potential at the sheet's innermost atoms. The values are the cells' weighted mean.", "check_against_measurements": {"summary": "Against published spectra of 18 monolayers on clean conductors (such as those of Bruix et al.), hole barriers were 0.20 eV off (root mean square, and 0.64 at worst), and the change from one channel to another 0.13 eV off, while three monolayer transistors' electron barriers (Xing et al. and Liu et al.) were 0.16 to 0.63 eV under the calculated ones. The change from one contact to another is much less sure: in those spectra it was 0.23 eV off, no better than predicting no change (0.20), and in devices, mostly of thicker flakes that were calculated as one sheet, it was 0.34 eV off against 0.42, a gain that rests on one laboratory's series, with only 5 of 14 large calculated changes measured at half their size or more. One more measured contact gave no result, as its relaxation didn't settle. A later comparison, with one spectrum each of MoSSe, WSSe, PtTe₂, phosphorene, arsenene and PbI₂ (such as that of Sakano et al.), was worse: their hole barriers were 0.38 eV off (0.73 for phosphorene), and a change of channel 0.41 eV, against 0.73 for predicting none. Beyond those, only the dichalcogenides of Mo and W, PtSe₂, InSe and GaSe were compared. The other properties, the metallic compounds and most of the other contacts weren't.", "properties": {"electron barrier": {"bar": "missed, with an error of 0.23 eV in a change of contact in spectra, against 0.20 for predicting no change, though it met the bar in devices and, over all the spectra, for a change of channel", "least_change_taken_as_resolved": "0.45 eV"}, "hole barrier": {"bar": "missed, with an error of 0.23 eV in a change of contact in spectra, against 0.20 for predicting no change, though it met the bar in devices and, over all the spectra, for a change of channel", "least_change_taken_as_resolved": "0.45 eV"}}, "failed": {"a barrier's change between two contacts, against spectra": "an error in a change of 0.23 eV, against a bar of 0.40 and 0.20 for predicting no change, though it beat that against devices"}}, "limits": "This is an ideal, clean and static contact to an undoped sheet, unlike a metal that is evaporated straight onto one. The free sheet's edges are moved rigidly, which leaves out the contact's screening of the gap and the mixing of their states. Barriers read from transistors can be far lower. Only pure Fe, Co and Ni have spin, and no charge density wave is looked for, though a contact's free top layer can relax into one. The sheet can shift one thin slab's work function by up to about 0.3 eV.", "notes": ["its edges are moved with the potential at its middle, so once carriers enter a band that lies on one side, the barriers can be off by about 0.3 eV"], "caution": "Some of these results are doubtful; see the notes after them.", "definitions": "The electron barrier is the sheet's conduction edge less the Fermi level, and the hole barrier the Fermi level less its valence edge. The spacing is between the two facing planes of atoms. The work of separation parts the two without letting either relax.", "free_sheet": {"structure": "Janus 2H", "lattice_A": [3.237, 3.237], "ionisation_energy_eV": 6.376, "electron_affinity_eV": 4.429}, "values": {"electron_barrier_eV": 0.391, "hole_barrier_eV": 1.556, "work_function_of_slab_underside_eV": 4.132, "vacuum_level_change_on_adding_sheet_eV": -0.079, "rigid_work_of_separation_J_per_m2": 1.027, "spacing_between_outer_planes_A": 2.607}, "cells": [{"contact_thickness": "4 planes", "contact_strains": [-0.0218, -0.0242], "area_A2": 117.94, "weight": 0.5, "values": {"electron_barrier_eV": 0.394, "hole_barrier_eV": 1.553, "work_function_of_slab_underside_eV": 4.15, "vacuum_level_change_on_adding_sheet_eV": -0.093, "rigid_work_of_separation_J_per_m2": 1.006, "spacing_between_outer_planes_A": 2.615}, "largest_force_eV_per_A": 0.016, "structure_from_learned_potential": {"cell_A": [[-3.237, 11.212, 0.0], [-8.092, -8.409, 0.0], [0.0, 0.0, 26.907]], "symbols": ["Mo", "S", "Se", "Mo", "S", "Se", "Mo", "S", "Se", "Mo", "S", "Se", "Mo", "S", "Se", "Mo", "S", "Se", "Mo", "S", "Se", "Mo", "S", "Se", "Mo", "S", "Se", "Mo", "S", "Se", "Mo", "S", "Se", "Mo", "S", "Se", "Mo", "S", "Se", "Mo", "Mo", "Mo", "Mo", "Mo", "Mo", "Mo", "Si", "Si", "Si", "Si", "Si", "Si", "Si", "Si", "Si", "Si", "Si", "Si", "Si", "Si", "Mo", "Mo", "Mo", "Mo", "Mo", "Mo", "Mo", "Si", "Si", "Si", "Si", "Si", "Si", "Si", "Si", "Si", "Si", "Si", "Si", "Si", "Si", "Mo", "Mo", "Mo", "Mo", "Mo", "Mo", "Mo", "Si", "Si", "Si", "Si", "Si", "Si", "Si", "Si", "Si", "Si", "Si", "Si", "Si", "Si", "Mo", "Mo", "Mo", "Mo", "Mo", "Mo", "Mo", "Si", "Si", "Si", "Si", "Si", "Si", "Si", "Si", "Si", "Si", "Si", "Si", "Si", "Si"], "positions_A": [[-9.681, 3.758, 18.012], [-9.688, 5.713, 16.555], [-9.74, 5.546, 19.802], [-11.35, 6.514, 18.131], [-11.34, 8.403, 16.683], [-11.33, 8.362, 19.867], [-12.942, 9.333, 18.194], [-12.851, 11.117, 16.547], [-12.969, 11.246, 19.802], [-8.098, 6.525, 18.192], [-8.097, 8.377, 16.678], [-8.065, 8.406, 19.863], [-9.712, 9.326, 18.195], [-9.693, 11.198, 16.681], [-9.736, 11.212, 19.863], [-11.329, 12.151, 18.127], [-11.222, 14.024, 16.555], [-11.398, 14.016, 19.811], [-6.457, 9.317, 18.128], [-6.59, 11.154, 16.55], [-6.423, 11.189, 19.802], [-8.09, 12.125, 18.192], [-8.089, 14.011, 16.715], [-8.095, 13.986, 19.906], [-9.715, 14.934, 18.215], [-9.697, 16.801, 16.714], [-9.72, 16.81, 19.904], [-3.222, 9.283, 18.01], [-3.238, 11.202, 16.396], [-3.238, 11.194, 19.632], [-4.904, 12.141, 18.014], [-4.931, 14.079, 16.554], [-4.836, 13.928, 19.816], [-6.471, 14.928, 18.22], [-6.479, 16.794, 16.721], [-6.461, 16.808, 19.907], [-8.089, 17.74, 18.217], [-8.127, 19.499, 16.552], [-8.041, 19.657, 19.811], [-0.0, -0.001, 13.849], [-2.513, 3.588, 13.783], [-4.358, -0.387, 13.78], [-6.25, -4.44, 13.781], [-5.082, 7.243, 13.781], [-6.966, 3.184, 13.776], [-8.812, -0.78, 13.788], [-9.23, 4.267, 13.77], [-8.54, -3.318, 13.807], [-2.297, 1.086, 13.772], [-4.164, -2.924, 13.819], [-3.006, 8.689, 13.766], [-4.844, 4.683, 13.812], [-6.679, 0.661, 13.816], [-7.163, 5.727, 13.819], [-6.482, -1.876, 13.806], [-8.32, -5.882, 13.773], [-2.094, -1.463, 13.78], [-9.028, 1.723, 13.779], [-2.79, 6.129, 13.803], [-4.643, 2.144, 13.823], [-10.057, 1.001, 11.549], [-1.272, 1.802, 11.549], [-3.121, -2.202, 11.549], [-8.207, 5.005, 11.549], [-3.815, 5.406, 11.549], [-5.664, 1.402, 11.549], [-7.514, -2.603, 11.549], [-7.964, 2.478, 11.567], [-7.271, -5.13, 11.567], [-1.028, -0.726, 11.567], [-6.115, 6.482, 11.567], [-9.814, -1.527, 11.567], [-3.572, 2.878, 11.567], [-5.421, -1.126, 11.567], [-5.907, 3.929, 11.567], [-5.214, -3.679, 11.567], [-10.3, 3.529, 11.567], [-4.058, 7.934, 11.567], [-7.757, -0.075, 11.567], [-1.515, 4.33, 11.567], [-3.364, 0.325, 11.567], [-8.785, -0.801, 9.289], [0.0, 0.0, 9.289], [-5.086, 7.208, 9.289], [-6.936, 3.204, 9.289], [-2.543, 3.604, 9.289], [-4.393, -0.4, 9.289], [-6.242, -4.405, 9.289], [-6.693, 0.676, 9.26], [-9.236, 4.28, 9.26], [-2.994, 8.684, 9.26], [-4.843, 4.68, 9.26], [-8.542, -3.328, 9.26], [-2.3, 1.076, 9.26], [-4.15, -2.928, 9.26], [-4.636, 2.127, 9.26], [-7.179, 5.731, 9.26], [-9.028, 1.727, 9.26], [-2.786, 6.132, 9.26], [-6.485, -1.877, 9.26], [-8.335, -5.881, 9.26], [-2.093, -1.477, 9.26], [-7.514, -2.603, 7.081], [-10.057, 1.001, 7.081], [-3.815, 5.406, 7.081], [-5.664, 1.402, 7.081], [-1.272, 1.802, 7.081], [-3.121, -2.202, 7.081], [-8.207, 5.005, 7.081], [-5.421, -1.126, 7.0], [-7.964, 2.478, 7.0], [-9.814, -1.527, 7.0], [-3.572, 2.878, 7.0], [-7.271, -5.13, 7.0], [-1.028, -0.726, 7.0], [-6.115, 6.482, 7.0], [-3.364, 0.325, 7.0], [-5.907, 3.929, 7.0], [-7.757, -0.075, 7.0], [-1.515, 4.33, 7.0], [-5.214, -3.679, 7.0], [-10.3, 3.529, 7.0], [-4.058, 7.934, 7.0]]}, "structure_after_dft": {"cell_A": [[-3.237, 11.212, 0.0], [-8.092, -8.409, 0.0], [0.0, 0.0, 26.907]], "symbols": ["Mo", "S", "Se", "Mo", "S", "Se", "Mo", "S", "Se", "Mo", "S", "Se", "Mo", "S", "Se", "Mo", "S", "Se", "Mo", "S", "Se", "Mo", "S", "Se", "Mo", "S", "Se", "Mo", "S", "Se", "Mo", "S", "Se", "Mo", "S", "Se", "Mo", "S", "Se", "Mo", "Mo", "Mo", "Mo", "Mo", "Mo", "Mo", "Si", "Si", "Si", "Si", "Si", "Si", "Si", "Si", "Si", "Si", "Si", "Si", "Si", "Si", "Mo", "Mo", "Mo", "Mo", "Mo", "Mo", "Mo", "Si", "Si", "Si", "Si", "Si", "Si", "Si", "Si", "Si", "Si", "Si", "Si", "Si", "Si", "Mo", "Mo", "Mo", "Mo", "Mo", "Mo", "Mo", "Si", "Si", "Si", "Si", "Si", "Si", "Si", "Si", "Si", "Si", "Si", "Si", "Si", "Si", "Mo", "Mo", "Mo", "Mo", "Mo", "Mo", "Mo", "Si", "Si", "Si", "Si", "Si", "Si", "Si", "Si", "Si", "Si", "Si", "Si", "Si", "Si"], "positions_A": [[-9.669, 3.806, 17.822], [-9.67, 5.826, 16.384], [-9.739, 5.558, 19.65], [-11.361, 6.541, 18.011], [-11.372, 8.408, 16.588], [-11.3, 8.363, 19.775], [-12.926, 9.331, 18.125], [-12.788, 11.065, 16.387], [-12.974, 11.288, 19.66], [-8.079, 6.572, 18.092], [-8.072, 8.386, 16.554], [-8.052, 8.457, 19.752], [-9.712, 9.346, 18.062], [-9.709, 11.25, 16.562], [-9.761, 11.232, 19.751], [-11.322, 12.184, 17.999], [-11.134, 14.095, 16.392], [-11.421, 14.063, 19.66], [-6.452, 9.325, 17.992], [-6.681, 11.155, 16.382], [-6.416, 11.216, 19.638], [-8.123, 12.159, 18.086], [-8.072, 14.051, 16.642], [-8.105, 14.0, 19.849], [-9.69, 14.97, 18.129], [-9.69, 16.83, 16.64], [-9.728, 16.84, 19.849], [-3.203, 9.286, 17.829], [-3.237, 11.221, 16.278], [-3.236, 11.223, 19.431], [-4.926, 12.164, 17.826], [-5.022, 14.166, 16.397], [-4.835, 13.915, 19.677], [-6.485, 14.975, 18.162], [-6.475, 16.828, 16.681], [-6.45, 16.838, 19.878], [-8.086, 17.744, 18.156], [-8.124, 19.419, 16.397], [-8.015, 19.704, 19.669], [0.001, 0.002, 13.851], [-2.485, 3.554, 13.888], [-4.332, -0.383, 13.862], [-6.252, -4.477, 13.882], [-5.075, 7.281, 13.883], [-7.002, 3.182, 13.867], [-8.844, -0.753, 13.888], [-9.246, 4.254, 13.774], [-8.533, -3.298, 13.948], [-2.295, 1.072, 13.785], [-4.173, -2.918, 13.954], [-3.017, 8.698, 13.774], [-4.83, 4.694, 13.89], [-6.66, 0.64, 13.961], [-7.155, 5.712, 13.93], [-6.491, -1.883, 13.882], [-8.314, -5.889, 13.788], [-2.089, -1.45, 13.788], [-9.03, 1.726, 13.795], [-2.798, 6.1, 13.925], [-4.671, 2.16, 13.929], [-10.057, 1.001, 11.608], [-1.272, 1.802, 11.608], [-3.121, -2.202, 11.608], [-8.207, 5.005, 11.608], [-3.815, 5.406, 11.608], [-5.664, 1.402, 11.608], [-7.514, -2.603, 11.608], [-7.964, 2.478, 11.623], [-7.271, -5.13, 11.623], [-1.028, -0.726, 11.623], [-6.115, 6.482, 11.623], [-9.814, -1.527, 11.623], [-3.572, 2.878, 11.623], [-5.421, -1.126, 11.623], [-5.907, 3.929, 11.623], [-5.214, -3.679, 11.623], [-10.3, 3.529, 11.623], [-4.058, 7.934, 11.623], [-7.757, -0.075, 11.623], [-1.515, 4.33, 11.623], [-3.364, 0.325, 11.623], [-8.785, -0.801, 9.355], [0.0, 0.0, 9.355], [-5.086, 7.208, 9.355], [-6.936, 3.204, 9.355], [-2.543, 3.604, 9.355], [-4.393, -0.4, 9.355], [-6.242, -4.405, 9.355], [-6.693, 0.676, 9.315], [-9.236, 4.28, 9.315], [-2.994, 8.684, 9.315], [-4.843, 4.68, 9.315], [-8.542, -3.328, 9.315], [-2.3, 1.076, 9.315], [-4.15, -2.928, 9.315], [-4.636, 2.127, 9.315], [-7.179, 5.731, 9.315], [-9.028, 1.727, 9.315], [-2.786, 6.132, 9.315], [-6.485, -1.877, 9.315], [-8.335, -5.881, 9.315], [-2.093, -1.477, 9.315], [-7.514, -2.603, 7.132], [-10.057, 1.001, 7.132], [-3.815, 5.406, 7.132], [-5.664, 1.402, 7.132], [-1.272, 1.802, 7.132], [-3.121, -2.202, 7.132], [-8.207, 5.005, 7.132], [-5.421, -1.126, 7.067], [-7.964, 2.478, 7.067], [-9.814, -1.527, 7.067], [-3.572, 2.878, 7.067], [-7.271, -5.13, 7.067], [-1.028, -0.726, 7.067], [-6.115, 6.482, 7.067], [-3.364, 0.325, 7.067], [-5.907, 3.929, 7.067], [-7.757, -0.075, 7.067], [-1.515, 4.33, 7.067], [-5.214, -3.679, 7.067], [-10.3, 3.529, 7.067], [-4.058, 7.934, 7.067]]}}, {"contact_thickness": "5 planes", "contact_strains": [-0.0218, -0.0242], "area_A2": 117.94, "weight": 0.5, "values": {"electron_barrier_eV": 0.388, "hole_barrier_eV": 1.56, "work_function_of_slab_underside_eV": 4.114, "vacuum_level_change_on_adding_sheet_eV": -0.066, "rigid_work_of_separation_J_per_m2": 1.048, "spacing_between_outer_planes_A": 2.6}, "largest_force_eV_per_A": 0.015, "structure_from_learned_potential": {"cell_A": [[-3.237, 11.212, 0.0], [-8.092, -8.409, 0.0], [0.0, 0.0, 29.209]], "symbols": ["Mo", "S", "Se", "Mo", "S", "Se", "Mo", "S", "Se", "Mo", "S", "Se", "Mo", "S", "Se", "Mo", "S", "Se", "Mo", "S", "Se", "Mo", "S", "Se", "Mo", "S", "Se", "Mo", "S", "Se", "Mo", "S", "Se", "Mo", "S", "Se", "Mo", "S", "Se", "Mo", "Mo", "Mo", "Mo", "Mo", "Mo", "Mo", "Si", "Si", "Si", "Si", "Si", "Si", "Si", "Si", "Si", "Si", "Si", "Si", "Si", "Si", "Mo", "Mo", "Mo", "Mo", "Mo", "Mo", "Mo", "Si", "Si", "Si", "Si", "Si", "Si", "Si", "Si", "Si", "Si", "Si", "Si", "Si", "Si", "Mo", "Mo", "Mo", "Mo", "Mo", "Mo", "Mo", "Si", "Si", "Si", "Si", "Si", "Si", "Si", "Si", "Si", "Si", "Si", "Si", "Si", "Si", "Mo", "Mo", "Mo", "Mo", "Mo", "Mo", "Mo", "Si", "Si", "Si", "Si", "Si", "Si", "Si", "Si", "Si", "Si", "Si", "Si", "Si", "Si", "Mo", "Mo", "Mo", "Mo", "Mo", "Mo", "Mo", "Si", "Si", "Si", "Si", "Si", "Si", "Si", "Si", "Si", "Si", "Si", "Si", "Si", "Si"], "positions_A": [[-10.161, 1.305, 20.43], [-10.29, 3.144, 18.854], [-10.127, 3.178, 22.103], [-11.794, 4.114, 20.494], [-11.793, 6.0, 19.016], [-11.799, 5.974, 22.208], [-13.418, 6.923, 20.518], [-13.402, 8.789, 19.016], [-13.424, 8.798, 22.207], [-8.604, 4.128, 20.318], [-8.632, 6.067, 18.862], [-8.541, 5.917, 22.12], [-10.176, 6.916, 20.523], [-10.182, 8.783, 19.023], [-10.165, 8.796, 22.209], [-11.793, 9.728, 20.518], [-11.83, 11.489, 18.857], [-11.745, 11.645, 22.113], [-6.961, 6.912, 20.437], [-6.951, 8.8, 18.986], [-6.942, 8.761, 22.171], [-8.553, 9.73, 20.497], [-8.465, 11.516, 18.853], [-8.582, 11.643, 22.105], [-10.162, 12.488, 20.314], [-10.178, 14.402, 18.696], [-10.179, 14.394, 21.94], [-3.71, 6.923, 20.495], [-3.709, 8.774, 18.98], [-3.677, 8.803, 22.166], [-5.323, 9.723, 20.498], [-5.305, 11.595, 18.982], [-5.347, 11.609, 22.166], [-6.94, 12.547, 20.432], [-6.837, 14.42, 18.862], [-7.009, 14.413, 22.114], [-8.534, 15.364, 20.318], [-8.538, 17.319, 18.863], [-8.588, 17.155, 22.106], [0.034, 0.013, 16.063], [-2.572, 3.585, 16.058], [-4.419, -0.381, 16.07], [-6.213, -4.42, 16.065], [-5.094, 7.175, 16.062], [-6.936, 3.203, 16.135], [-8.78, -0.767, 16.063], [-9.233, 4.29, 16.068], [-8.541, -3.325, 16.109], [-2.285, 1.063, 16.113], [-4.146, -2.917, 16.103], [-3.007, 8.69, 16.115], [-4.836, 4.67, 16.067], [-6.704, 0.68, 16.062], [-7.165, 5.73, 16.07], [-6.49, -1.88, 16.099], [-8.343, -5.866, 16.118], [-2.091, -1.476, 16.102], [-9.031, 1.739, 16.076], [-2.772, 6.127, 16.116], [-4.635, 2.123, 16.075], [-10.057, 1.001, 13.829], [-1.272, 1.802, 13.829], [-3.121, -2.202, 13.829], [-8.207, 5.005, 13.829], [-3.815, 5.406, 13.829], [-5.664, 1.402, 13.829], [-7.514, -2.603, 13.829], [-7.964, 2.478, 13.856], [-7.271, -5.13, 13.856], [-1.028, -0.726, 13.856], [-6.115, 6.482, 13.856], [-9.814, -1.527, 13.856], [-3.572, 2.878, 13.856], [-5.421, -1.126, 13.856], [-5.907, 3.929, 13.856], [-5.214, -3.679, 13.856], [-10.3, 3.529, 13.856], [-4.058, 7.934, 13.856], [-7.757, -0.075, 13.856], [-1.515, 4.33, 13.856], [-3.364, 0.325, 13.856], [-8.785, -0.801, 11.569], [0.0, 0.0, 11.569], [-5.086, 7.208, 11.569], [-6.936, 3.204, 11.569], [-2.543, 3.604, 11.569], [-4.393, -0.4, 11.569], [-6.242, -4.405, 11.569], [-6.693, 0.676, 11.558], [-9.236, 4.28, 11.558], [-2.994, 8.684, 11.558], [-4.843, 4.68, 11.558], [-8.542, -3.328, 11.558], [-2.3, 1.076, 11.558], [-4.15, -2.928, 11.558], [-4.636, 2.127, 11.558], [-7.179, 5.731, 11.558], [-9.028, 1.727, 11.558], [-2.786, 6.132, 11.558], [-6.485, -1.877, 11.558], [-8.335, -5.881, 11.558], [-2.093, -1.477, 11.558], [-7.514, -2.603, 9.304], [-10.057, 1.001, 9.304], [-3.815, 5.406, 9.304], [-5.664, 1.402, 9.304], [-1.272, 1.802, 9.304], [-3.121, -2.202, 9.304], [-8.207, 5.005, 9.304], [-5.421, -1.126, 9.272], [-7.964, 2.478, 9.272], [-9.814, -1.527, 9.272], [-3.572, 2.878, 9.272], [-7.271, -5.13, 9.272], [-1.028, -0.726, 9.272], [-6.115, 6.482, 9.272], [-3.364, 0.325, 9.272], [-5.907, 3.929, 9.272], [-7.757, -0.075, 9.272], [-1.515, 4.33, 9.272], [-5.214, -3.679, 9.272], [-10.3, 3.529, 9.272], [-4.058, 7.934, 9.272], [-6.242, -4.405, 7.093], [-8.785, -0.801, 7.093], [-2.543, 3.604, 7.093], [-4.393, -0.4, 7.093], [0.0, 0.0, 7.093], [-5.086, 7.208, 7.093], [-6.936, 3.204, 7.093], [-4.15, -2.928, 7.0], [-6.693, 0.676, 7.0], [-8.542, -3.328, 7.0], [-2.3, 1.076, 7.0], [-9.236, 4.28, 7.0], [-2.994, 8.684, 7.0], [-4.843, 4.68, 7.0], [-2.093, -1.477, 7.0], [-4.636, 2.127, 7.0], [-6.485, -1.877, 7.0], [-8.335, -5.881, 7.0], [-7.179, 5.731, 7.0], [-9.028, 1.727, 7.0], [-2.786, 6.132, 7.0]]}, "structure_after_dft": {"cell_A": [[-3.237, 11.212, 0.0], [-8.092, -8.409, 0.0], [0.0, 0.0, 29.209]], "symbols": ["Mo", "S", "Se", "Mo", "S", "Se", "Mo", "S", "Se", "Mo", "S", "Se", "Mo", "S", "Se", "Mo", "S", "Se", "Mo", "S", "Se", "Mo", "S", "Se", "Mo", "S", "Se", "Mo", "S", "Se", "Mo", "S", "Se", "Mo", "S", "Se", "Mo", "S", "Se", "Mo", "Mo", "Mo", "Mo", "Mo", "Mo", "Mo", "Si", "Si", "Si", "Si", "Si", "Si", "Si", "Si", "Si", "Si", "Si", "Si", "Si", "Si", "Mo", "Mo", "Mo", "Mo", "Mo", "Mo", "Mo", "Si", "Si", "Si", "Si", "Si", "Si", "Si", "Si", "Si", "Si", "Si", "Si", "Si", "Si", "Mo", "Mo", "Mo", "Mo", "Mo", "Mo", "Mo", "Si", "Si", "Si", "Si", "Si", "Si", "Si", "Si", "Si", "Si", "Si", "Si", "Si", "Si", "Mo", "Mo", "Mo", "Mo", "Mo", "Mo", "Mo", "Si", "Si", "Si", "Si", "Si", "Si", "Si", "Si", "Si", "Si", "Si", "Si", "Si", "Si", "Mo", "Mo", "Mo", "Mo", "Mo", "Mo", "Mo", "Si", "Si", "Si", "Si", "Si", "Si", "Si", "Si", "Si", "Si", "Si", "Si", "Si", "Si"], "positions_A": [[-10.148, 1.315, 20.269], [-10.386, 3.143, 18.656], [-10.115, 3.207, 21.914], [-11.822, 4.149, 20.363], [-11.771, 6.041, 18.922], [-11.802, 5.99, 22.128], [-13.389, 6.96, 20.409], [-13.391, 8.819, 18.919], [-13.428, 8.832, 22.127], [-8.629, 4.154, 20.098], [-8.728, 6.157, 18.668], [-8.534, 5.904, 21.95], [-10.184, 6.967, 20.439], [-10.178, 8.82, 18.956], [-10.149, 8.83, 22.153], [-11.786, 9.737, 20.432], [-11.826, 11.404, 18.669], [-11.712, 11.695, 21.946], [-6.969, 6.938, 20.283], [-6.983, 8.805, 18.859], [-6.907, 8.762, 22.044], [-8.534, 9.73, 20.397], [-8.393, 11.464, 18.659], [-8.582, 11.687, 21.932], [-10.141, 12.486, 20.102], [-10.173, 14.423, 18.553], [-10.172, 14.426, 21.701], [-3.687, 6.973, 20.368], [-3.674, 8.785, 18.829], [-3.662, 8.86, 22.026], [-5.32, 9.747, 20.331], [-5.318, 11.656, 18.836], [-5.372, 11.631, 22.023], [-6.931, 12.59, 20.273], [-6.733, 14.502, 18.663], [-7.031, 14.465, 21.937], [-8.51, 15.42, 20.095], [-8.51, 17.442, 18.657], [-8.584, 17.17, 21.924], [0.063, 0.018, 16.148], [-2.614, 3.58, 16.152], [-4.452, -0.351, 16.17], [-6.182, -4.456, 16.17], [-5.096, 7.134, 16.165], [-6.935, 3.205, 16.132], [-8.773, -0.725, 16.164], [-9.233, 4.276, 16.07], [-8.532, -3.316, 16.181], [-2.267, 1.038, 16.259], [-4.14, -2.898, 16.246], [-3.021, 8.691, 16.256], [-4.856, 4.654, 16.059], [-6.716, 0.687, 16.061], [-7.158, 5.725, 16.075], [-6.498, -1.909, 16.221], [-8.371, -5.845, 16.227], [-2.095, -1.482, 16.172], [-9.023, 1.753, 16.073], [-2.758, 6.113, 16.232], [-4.637, 2.126, 16.08], [-10.057, 1.001, 13.892], [-1.272, 1.802, 13.892], [-3.121, -2.202, 13.892], [-8.207, 5.005, 13.892], [-3.815, 5.406, 13.892], [-5.664, 1.402, 13.892], [-7.514, -2.603, 13.892], [-7.964, 2.478, 13.908], [-7.271, -5.13, 13.908], [-1.028, -0.726, 13.908], [-6.115, 6.482, 13.908], [-9.814, -1.527, 13.908], [-3.572, 2.878, 13.908], [-5.421, -1.126, 13.908], [-5.907, 3.929, 13.908], [-5.214, -3.679, 13.908], [-10.3, 3.529, 13.908], [-4.058, 7.934, 13.908], [-7.757, -0.075, 13.908], [-1.515, 4.33, 13.908], [-3.364, 0.325, 13.908], [-8.785, -0.801, 11.626], [0.0, 0.0, 11.626], [-5.086, 7.208, 11.626], [-6.936, 3.204, 11.626], [-2.543, 3.604, 11.626], [-4.393, -0.4, 11.626], [-6.242, -4.405, 11.626], [-6.693, 0.676, 11.618], [-9.236, 4.28, 11.618], [-2.994, 8.684, 11.618], [-4.843, 4.68, 11.618], [-8.542, -3.328, 11.618], [-2.3, 1.076, 11.618], [-4.15, -2.928, 11.618], [-4.636, 2.127, 11.618], [-7.179, 5.731, 11.618], [-9.028, 1.727, 11.618], [-2.786, 6.132, 11.618], [-6.485, -1.877, 11.618], [-8.335, -5.881, 11.618], [-2.093, -1.477, 11.618], [-7.514, -2.603, 9.362], [-10.057, 1.001, 9.362], [-3.815, 5.406, 9.362], [-5.664, 1.402, 9.362], [-1.272, 1.802, 9.362], [-3.121, -2.202, 9.362], [-8.207, 5.005, 9.362], [-5.421, -1.126, 9.327], [-7.964, 2.478, 9.327], [-9.814, -1.527, 9.327], [-3.572, 2.878, 9.327], [-7.271, -5.13, 9.327], [-1.028, -0.726, 9.327], [-6.115, 6.482, 9.327], [-3.364, 0.325, 9.327], [-5.907, 3.929, 9.327], [-7.757, -0.075, 9.327], [-1.515, 4.33, 9.327], [-5.214, -3.679, 9.327], [-10.3, 3.529, 9.327], [-4.058, 7.934, 9.327], [-6.242, -4.405, 7.145], [-8.785, -0.801, 7.145], [-2.543, 3.604, 7.145], [-4.393, -0.4, 7.145], [0.0, 0.0, 7.145], [-5.086, 7.208, 7.145], [-6.936, 3.204, 7.145], [-4.15, -2.928, 7.074], [-6.693, 0.676, 7.074], [-8.542, -3.328, 7.074], [-2.3, 1.076, 7.074], [-9.236, 4.28, 7.074], [-2.994, 8.684, 7.074], [-4.843, 4.68, 7.074], [-2.093, -1.477, 7.074], [-4.636, 2.127, 7.074], [-6.485, -1.877, 7.074], [-8.335, -5.881, 7.074], [-7.179, 5.731, 7.074], [-9.028, 1.727, 7.074], [-2.786, 6.132, 7.074]]}}], "notes_on_the_results": {"notes": ["the sheet is polar, so its ionisation energy and affinity are those of the side that faces the contact; on the free sheet's far side the vacuum level differs from that side's by −0.74 eV, in r²SCAN", "the sheet is chemically bound, by over 1 J/m², so mixed states may lie in its gap, and the barriers only say where the free sheet's edges would lie"]}, "run_times": ["starting structure from the learned potential PET-MAD, 2 runs (123 to 144 atoms): 111 to 112 s each on 16 vCPUs (AMD EPYC).", "r²SCAN+rVV10 relaxation in our DFT code, 2 runs (123 to 144 atoms): 597 to 1,022 s each on 60 vCPUs (Intel Xeon).", "r²SCAN+rVV10 single point in our DFT code, 2 runs (123 to 144 atoms): 167 to 229 s each on 60 vCPUs (AMD EPYC, Intel Xeon).", "r²SCAN+rVV10 single points on the whole and its two parts in our DFT code, 2 runs (123 to 144 atoms): 180 to 287 s each on 60 vCPUs (Intel Xeon)."]}